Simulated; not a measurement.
{"material": "amorphous Zr₆₀Sr₄₀ oxide", "nominal_atomic_percent": {"O": 61.54, "Sr": 15.38, "Zr": 23.08}, "how_its_cells_were_made": "The learned potential PET-MAD-S 1.6 cooled 6 melts of about 100 atoms (starting temperature 3700 to 4200 K) at 82 to 93 K/ps, with its pressure corrected to DFT's, to 45% of their starting temperature, and then to 300 K in a few ps. VASP, in r²SCAN+rVV10 without spin, then relaxed each glass's atoms and volume at 0 K. Springs kept the hot anions from pairing. So fast a quench leaves more disorder than a real glass has, and the composition may really crystallise or unmix.", "cell": "Number 6 of 6. One cell's values scatter about the glass's.", "atoms_in_the_cell": {"O": 61, "Sr": 15, "Zr": 23}, "structure": {"method": "A learned potential's quench, last relaxed in r²SCAN+rVV10 by our DFT code.", "cubic_cell_side_angstrom": 11.458, "positions_angstrom": {"O": [[3.81, 6.71, 11.18], [0.1, 0.91, 3.01], [2.41, 7.23, 2.5], [11.44, 5.42, 8.29], [3.94, 4.94, 8.87], [8.82, 10.36, 6.82], [5.62, 0.26, 9.14], [2.76, 9.4, 7.01], [11.14, 8.77, 7.63], [2.11, 2.42, 4.69], [11.06, 2.63, 9.93], [7.58, 1.33, 11.19], [7.3, 10.08, 1.96], [6.86, 1.28, 6.48], [0.75, 0.4, 5.94], [2.17, 2.73, 8.82], [9.98, 2.28, 0.8], [2.55, 11.3, 9.31], [5.55, 6.61, 7.32], [9.53, 1.65, 5.45], [7.3, 3.39, 4.57], [0.2, 2.76, 6.79], [6.39, 7.71, 0.82], [3.73, 9.35, 1.45], [10.18, 5.07, 0.52], [6.36, 6.31, 9.65], [5.34, 3.34, 11.17], [8.0, 8.87, 4.36], [1.32, 4.09, 1.98], [11.01, 3.97, 4.43], [9.15, 4.68, 6.78], [4.84, 2.71, 2.58], [7.19, 6.03, 3.05], [2.1, 4.57, 6.72], [0.6, 9.46, 1.55], [5.11, 0.32, 1.16], [5.82, 10.13, 7.08], [5.83, 11.26, 4.22], [4.68, 4.52, 4.79], [9.58, 7.35, 2.64], [6.58, 4.16, 7.31], [8.12, 9.96, 9.32], [4.46, 9.0, 9.44], [3.34, 6.74, 5.72], [11.32, 11.29, 10.09], [1.66, 1.93, 0.31], [11.2, 7.44, 10.6], [2.36, 6.99, 8.45], [0.35, 6.46, 5.58], [8.93, 6.9, 9.24], [3.11, 10.83, 3.67], [1.32, 8.98, 4.75], [3.44, 0.51, 6.63], [4.16, 3.01, 6.91], [8.52, 4.31, 9.8], [4.57, 5.47, 2.13], [7.28, 3.57, 1.79], [5.44, 8.35, 3.23], [8.54, 1.61, 8.45], [8.18, 7.5, 6.88], [1.11, 4.84, 10.68]], "Sr": [[10.54, 0.45, 7.65], [6.0, 8.28, 5.63], [5.01, 1.83, 5.01], [5.41, 2.7, 8.91], [0.15, 6.94, 1.4], [10.18, 8.21, 5.0], [6.37, 10.11, 11.02], [2.31, 5.11, 3.97], [3.33, 4.38, 0.42], [2.62, 1.5, 2.43], [9.21, 4.62, 2.91], [8.11, 11.26, 4.56], [10.49, 11.31, 1.04], [1.23, 9.11, 9.71], [7.19, 5.44, 0.16]], "Zr": [[10.42, 5.78, 10.03], [11.4, 1.96, 4.64], [7.66, 8.03, 2.61], [4.37, 5.05, 6.66], [7.5, 5.88, 8.01], [7.26, 11.29, 7.91], [9.02, 2.44, 10.27], [6.13, 2.09, 0.96], [11.12, 4.68, 6.38], [2.28, 2.34, 6.74], [4.51, 6.98, 9.33], [5.33, 10.37, 2.61], [1.28, 1.24, 9.99], [0.12, 3.45, 0.54], [1.9, 4.86, 8.83], [1.81, 7.58, 6.53], [4.5, 7.4, 1.56], [8.05, 2.92, 6.31], [5.95, 4.41, 3.23], [4.17, 10.6, 8.22], [9.2, 8.68, 8.17], [2.1, 9.18, 2.7], [2.25, 10.7, 5.52]]}}, "density": {"method": "The volume that VASP's r²SCAN+rVV10 gave after the learned potential's quench.", "known_error": "It was 4% from the measured density (root mean square) in 45 oxide glasses and dense films.", "g_per_cm3": 4.84}, "thermal_conductivity": {"method": "Calculated by the harmonic theory of Allen and Feldman, in r²SCAN+rVV10 without spin, by our plane-wave PAW DFT code. That relaxed the cell's atoms again at its volume, to 0.003 eV/Å, and found its force constants by perturbation theory, at 500 eV and Γ. They were interpolated to 4×4×4 wavevectors, with the long-ranged forces of the Born charges. A mode's diffusivity sums its couplings to the others by the heat flux, and we gave that sum's delta function a Gaussian's standard deviation of 0.96 meV, which is four spacings of the lower half of the modes. The modes have Bose–Einstein statistics, and the structure is frozen at every temperature. Anharmonicity, the long free paths of sound waves, any electrons' heat and a film's interfaces are left out.", "known_error": "It usually reads low, and it failed its check on films. For about 55 bulk oxide glasses at room temperature, it gave a median 0.8 of the measured value, and 0.65 to 1.1 for eight in ten. About a quarter of those were measured as diffusivities, which we multiplied by our own heat capacities. For 19 oxide and nitride films the median was 0.8 too, but that range was 0.5 to 1.6, and it predicted the changes between one laboratory's films no better than assuming none. In–Zn and In–Ga–Zn oxides read 0.45 to 0.75, and no oxide of Hf or Zr could be checked. Other temperatures are nearly unchecked, and the cold values can be much lower still, as Si₃N₄'s was at 100 K.", "cautions": ["Some of these results are doubtful; see the notes after them."], "at_300_k_w_per_m_k": 0.762, "along_x_y_and_z_at_300_k_w_per_m_k": [0.745, 0.797, 0.744], "by_temperature_w_per_m_k": {"100 K": 0.429, "150 K": 0.565, "200 K": 0.657, "250 K": 0.719, "300 K": 0.762, "400 K": 0.813, "500 K": 0.841, "600 K": 0.858}, "notes_on_the_results": {"cautions": ["In this cell, some interpolated modes away from Γ are imaginary, and are left out."]}}, "dielectric_response": {"method": "Perturbation theory in r²SCAN+rVV10 by our DFT code, on a shifted 2×2×2 mesh, with the ions' part from the harmonic modes at Γ. One soft mode can dominate that part in a cell.", "known_error": "These weren't themselves checked against measurements. In 356 oxide cells both constants were a median 2% above those of a method in VASP, whose static constant erred by about 25% against measured oxides. That one was 1.6 to 1.8 times too high for five of nine films with much La or Zr, and only 0.4 to 0.6 of the four highest measured constants, those of Nb₂O₅, SrTa₂O₆, LaLuO₃ and a bismuth borate.", "electronic_dielectric_constant": 3.81, "static_dielectric_constant": 24.3, "mean_born_charges_e": {"O": -2.4, "Sr": 2.56, "Zr": 4.7}}, "run_times": ["r²SCAN+rVV10 relaxation, perturbation theory with a field and Allen–Feldman sums in our DFT code (99 atoms): 691 s on 16 vCPUs (AMD EPYC)."]}